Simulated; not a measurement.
{"formula": "W3Mo5", "space_group": "Pmm2", "property": "electric field gradients and quadrupole couplings", "method": {"name": "r²SCAN", "program": "dft", "known_error": "In our tests on 74 crystals, 83 quadrupole couplings of various elements lay typically 10% from the measured ones, and within 25% four times in five, though small ones can be far off."}, "notes": ["The gradients are for atoms at rest. Vzz is the tensor's principal value of largest size. A coupling is the size of eQVzz/h, for the isotope's tabulated quadrupole moment Q (Stone, IAEA, INDC(NDS)-0833, 2021). A site's number counts its element's sites in the structure's order.", "Spin–orbit coupling is left out, which can move the gradients at and beside W. In our tests it moved some heavy elements' by next to nothing, and Bi's in Bi₂Se₃ by over half.", "We haven't compared a gradient at W1, W2 and W3 with measurement, so the known error doesn't cover it."], "caution": "Some of these results are doubtful; see the notes after them.", "values": {"sites": {"W1": {"Vzz_1e21_V_per_m2": -2.4, "asymmetry": 0.77}, "W2": {"Vzz_1e21_V_per_m2": -2.97, "asymmetry": 0.75}, "W3": {"Vzz_1e21_V_per_m2": -1.02, "asymmetry": 0.7}, "Mo1": {"Vzz_1e21_V_per_m2": 0.54, "asymmetry": 0.84, "Vzz_axis": "along b", "isotope": "95Mo", "quadrupole_coupling_size_MHz": 0.288, "highest_NQR_line_MHz": 0.078}, "Mo2": {"Vzz_1e21_V_per_m2": 0.44, "asymmetry": 1.0, "isotope": "95Mo", "quadrupole_coupling_size_MHz": 0.233, "highest_NQR_line_MHz": 0.062}, "Mo3": {"Vzz_1e21_V_per_m2": 0.42, "asymmetry": 0.15, "Vzz_axis": "along b", "isotope": "95Mo", "quadrupole_coupling_size_MHz": 0.222, "highest_NQR_line_MHz": 0.066}, "Mo4": {"Vzz_1e21_V_per_m2": -0.67, "asymmetry": 0.56, "Vzz_axis": "along b", "isotope": "95Mo", "quadrupole_coupling_size_MHz": 0.357, "highest_NQR_line_MHz": 0.102}, "Mo5": {"Vzz_1e21_V_per_m2": -0.6, "asymmetry": 0.61, "Vzz_axis": "along c", "isotope": "95Mo", "quadrupole_coupling_size_MHz": 0.32, "highest_NQR_line_MHz": 0.09}}}, "structure": {"cell": {"a": 3.158, "b": 4.467, "c": 8.929}, "sites": [["W", "1a", 0, 0, 0], ["W", "1b", 0, 0.5, 0.2506], ["W", "1c", 0.5, 0, 0.2508], ["Mo", "1a", 0, 0, 0.5008], ["Mo", "1b", 0, 0.5, 0.7502], ["Mo", "1c", 0.5, 0, 0.7504], ["Mo", "1d", 0.5, 0.5, 0.0002], ["Mo", "1d", 0.5, 0.5, 0.5009]], "relaxed_in": "r²SCAN", "starting_structure": "a calculated one from the Alexandria database"}, "ground_state": {"method": "r²SCAN", "program": "dft", "energy_above_hull_meV_per_atom": 7, "magnetic_order": "none"}, "notes_on_the_results": {"notes": ["At Mo1, a coarser mesh of k-points changes the gradient by 9%.", "At Mo2, a coarser mesh of k-points changes the gradient by 23%.", "At Mo3, a coarser mesh of k-points changes the gradient by 24%.", "By Löwdin's projections, Mo1's d orbitals hold 5.24 electrons, and dxy + dx²−y² − (dxz + dyz)/2 − dz² is +0.02, with z along the axis of Vzz; Mo4's d orbitals hold 5.29 electrons, and dxy + dx²−y² − (dxz + dyz)/2 − dz² is −0.02, with z along the axis of Vzz; Mo5's d orbitals hold 5.24 electrons, and dxy + dx²−y² − (dxz + dyz)/2 − dz² is −0.02, with z along the axis of Vzz. These counts move charge from anions to cations, so they compare only between sites with like neighbours, and to about 0.03 electron. A positive imbalance makes Vzz more positive, but uneven p orbitals, which aren't counted, often outweigh it.", "At W1, W2 and W3, a coarser mesh of k-points may change the gradient by up to a quarter, or by 0.04 × 10²¹ V/m² where it is small.", "Where the asymmetry is near 1, Vzz's sign and axis say little."]}, "run_times": {"this_property": ["r²SCAN single point with electric field gradients, 2 runs (8 atoms): 18 s (1,400 k-points) and 33 s (3,136 k-points) on 16 vCPUs (AMD EPYC).", "r²SCAN single point (8 atoms, 704 k-points): 42 s on 4 vCPUs (AMD EPYC).", "Together these used 16 vCPU-minutes."]}}